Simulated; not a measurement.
{"title": "Selective deposition: Mo(cht)(CO)₃ [tricarbonyl(cycloheptatriene)molybdenum] on a layer of the inhibitor aniline on bare Mo(110)", "layer": {"each_molecule_binds_by": "aniline → C₆H₆N* + ½ H₂", "molecules_in_the_full_cell": 4, "molecules_per_nm2": 2.6, "note": "The layer is taken as given here, whether or not it would form and last at a process's temperature."}, "notation": "A star marks what is bound to the surface, and an inhibitor's group is written as its formula in square brackets.", "series": [{"series": "Selective deposition: Mo(cht)(CO)₃ [tricarbonyl(cycloheptatriene)molybdenum] on a layer of aniline on each surface", "what_changes": "the surface"}, {"series": "Selective deposition: each precursor on a layer of aniline on bare Mo(110)", "what_changes": "the precursor"}, {"series": "Selective deposition: Mo(cht)(CO)₃ [tricarbonyl(cycloheptatriene)molybdenum] on a layer of each inhibitor on bare Mo(110)", "what_changes": "the inhibitor"}], "method": {"slab": "The slab was cut from the bulk crystal, with 4 atomic layers. The lowest 2 are held at the bulk's places. Its pattern was then repeated in a wider cell. Learned potentials proposed the layer's packing. For this record DFT relaxed all but the 44 held atoms of the slab's 140 (Mo₈₈C₂₄H₂₄N₄), in a periodic cell of 12.96 by 13.34 Å at 117° (1.54 nm²) that is 27.5 Å high. Those atoms and that height are the full layer's.", "dft": "Plane-wave PAW DFT, with a cutoff of 540 eV (around which the plane waves fade out), a 2×2 mesh of k-points shifted from Γ by 0.5 and 0.5 of a step, Gaussian smearing of 0.2 eV and a dipole correction. Each gas is one molecule in a box, at the same cutoff. Structures were converged on r²SCAN+rVV10's own forces, to 0.05 eV/Å, or at worst 0.1, unless a doubt says otherwise, by our optimiser, in which a learned potential only chooses the next point. Each energy is then a single point with a search for lower electronic states, magnetic ones included. The values in optB88-vdW and rev-vdW-DF2 are such single points on r²SCAN+rVV10's structures, and not those methods' own minima or saddles.", "search": "The structures were proposed by the potential PET-MAD (PET-MAD-S 1.6, learned from r²SCAN without spin), with D3(BJ) added. For binding, the whole precursor was dropped on the layer from up to 32 starts, and the lowest were briefly annealed with the layer. A reaction's own start counts as bound too, unless the potential's way in to it has a hump that would hinder it. A lower start behind such a hump is noted, or listed as a reaction if it binds by over 1.8 eV. Each search's energies count from the lowest, in DFT, of a few forms of the layer alone, among them any lower one that it had itself made. These reactions were searched, unless a note says otherwise: the sort that is fastest on the clean face and up to two others, at the roomiest places that the layer leaves, and the likeliest of a few sorts of attack on the inhibitor. For each, the precursor was lowered into the layer from up to 32 starts, held with its bonds half made, and annealed. The lowest structures were climbed to saddles, or scanned along those bonds. Where the top was low, the precursor was also drawn back out by stages, to look for a higher point on its way in. DFT then converged the best path's top and its products, but didn't follow the path between them. A saddle has a negative curvature in DFT along the reacting bonds, and may have soft unstable motions besides. Where none was reached, the top is a structure that springs held, without the springs' energy, which can lie above or below the true saddle. Where the way in has a top too, the values are for the one whose free energy at 500 K is estimated to be higher, and each rate takes whichever is higher by its own method and temperature. On one way in or more, any CO or NO that lay side-on on its own metal, clear of the surface, was straightened and relaxed again. A second learned potential also annealed some of the best structures, and its structure is used where DFT found that clearly lower. A lower pose or path, or another reaction altogether, may exist.", "states": "All of these are r²SCAN+rVV10's, unless a key names another method. An atom's number is its place in the cell, and a bonded neighbour is any atom within about 1.3 times the sum of the covalent radii, which at a saddle can be a mere contact. Energies count from the surface before the step, with any arriving gas far away. The dipole is the whole cell's, and is positive where its positive end is on top. The room above a site is the mean distance to the inhibitors' nearest heavy atom from points 1.5, 3 and 4.5 Å above it, each counted up to 6 Å. Positions are those of the precursor and the atoms that hold it, with the vacuum along +z.", "rates": "Rates are by transition-state theory, from each named method's energies on r²SCAN+rVV10's structures, with a value for each temperature. The spread is the range of the methods' logarithms. rev-vdW-DF2 and optB88-vdW are close kin, so their agreement shows little. Gases are ideal, with their translation, rigid rotation, symmetry number and spin. Estimated vibrations come from a rule of ours, which turns a gas's rigid motions into soft vibrations and is fitted to calculated ones, so their prefactors are only typical ones. On 919 calculated states, most of them outside that fit, it misses the free energy's thermal part by 12% on average (about 13-fold in a rate at 280 °C), and by far more with bulky ligands, so it's shifted to match a like calculated state where there is one. For a bulky precursor that is bonded or reacting on an insulator's layer, that shift instead comes from fits of ours to how tightly its structure is held, made on about 4,000 calculated states. With each face left out in turn, they miss those states' thermal part by 5% on average (about threefold in a rate at 250 °C). They're less sure in the most crowded states, and at a top that is no saddle. On a conductor's layer the same fits are used, and are less sure, since they were made on insulators. They're corrected there by half of their mean miss on the clean face, for that precursor or else for others. Every site is taken to cover 0.2 nm², to match the calculated one, to ignore its neighbours and to trap each molecule that strikes it while it's empty. Desorption follows from that by detailed balance. “At once” marks a constant over kT/h, about 10¹³ s⁻¹, where this theory fails and no spread is given. A reaction's rate is how fast an unreacted site is converted for good, if that were its only reaction. A product can fall back until its by-product leaves, or until a further step uses it up, which is assumed to take a second. Only the time that a site spends unreacted is counted, so a rate can exceed that step's. The rate includes the wait for a molecule, so it can't exceed the collisions, and methods that all reach that limit may still differ on the barrier. Tunnelling, other conformers and a weakly bound molecule's free gliding are left out, so the spread isn't the whole error. These are single steps on an ideal face, and not rates of growth."}, "known_errors": ["This method's transition states missed our check against measurements: r²SCAN+rVV10 put 18 of 19, mostly of small molecules on silicon and metals, lower against the gas than experiments do, and was off by 0.38 eV on average (76% of their mean size, or 3.7 decades in a rate at 250 °C), and rev-vdW-DF2 by 0.30 eV (59%). A second check judged r²SCAN+rVV10's mean errors by pass marks that we fixed beforehand. Its measurements are mostly of small molecules, and its desorptions mostly of weakly bound ones, near 200 K. The 55 free-energy barriers to desorption from metals were 22% off, mostly too high, which passes, but is no better than guessing one value for all (rev-vdW-DF2 was 30% off, mostly too low, and misses). Without Au and Ag r²SCAN+rVV10's error is 32%, which would miss. The 31 on bare oxides and graphite were 18% off, which passes (rev-vdW-DF2 was 29% off, and misses). The 20 prefactors of desorption were 1.5 decades off, mostly too high, which only just passes, but is no better than guessing one value for all. The 16 free-energy barriers to a first reaction on metals were 26% off, mostly too low, which misses (rev-vdW-DF2 was 26% off, mostly too low, and misses). The 14 free-energy barriers to a layer's decomposition on metals were 51% off, mostly too high, which misses, and is no better than guessing one value for all (rev-vdW-DF2 was 50% off, and misses). The worst was four times too high, in a perfect layer that left its fragments no free site, and 3 more layers gave no value. The 10 chances that a precursor reacts at a collision were 4.2 decades off, too high in 8, which misses, and is no better than guessing one value for all (rev-vdW-DF2 was 4.0 decades off, too high in 8, and misses). About half of those references are our estimates from the dose that saturates a face, whereas the calculation is for its best site. The 12 chances that H₂ or CH₄ reacts at a collision with a metal were 1.6 decades off, too high in 12, which passes (rev-vdW-DF2 was 1.0 decades off, too high in 10, and passes). The 43 full layers' densities were 27% off, which misses. On metals the outcome was right for 42 of 43 molecules that react on heating, and 18 of 27 that leave whole, which misses. Another 5 of its slowest cases hadn't ended. No rate was checked for a precursor of Mo, Ru or Hf, on a native oxide, or for any precursor on a layer.", "The layer is one packing in a small periodic cell, on an ideal slab, and a missing molecule repeats in every cell. A real layer has a range of gaps, and boundaries and dirt, and can spread aside to make room. A co-reactant can also change it, as by hydrolysing a silane's remaining ligands. So these numbers don't say whether a real film grows. No barrier in a layer has been checked against a measurement.", "Forty cases on layers were searched again, from another seed and with twice the effort. In r²SCAN+rVV10, 76 bound states moved by 0.06 eV on average (5% of the binding), and three were lower by 0.2 to 0.9 eV. 126 reactions' tops moved by 0.15 eV (13% of their mean distance from the gas's level): 12 were lower by 0.2 to 1.3 eV, and 14 higher by 0.2 to 1.0. So the fastest rate at 250 °C moved over a hundredfold on 17 of 75 faces. Both searches share their potentials and their rules for sites, and can miss the same path.", "Outside the rates, energies are electronic ones, extrapolated to no smearing, with no zero-point, thermal or entropy terms and no spin–orbit coupling. They hold for this slab and coverage, and the slab's size wasn't varied for this case.", "These are calculated steps on ideal slabs, and no forecast of whether or where a film grows, even where the methods agree. A rule that we built on such steps called 22 of 50 published cases of selective deposition rightly (44%), where always saying “no selectivity” gets 25."], "on_the_full_layer": {"the_layer_alone": {"room_above_the_roomiest_site_Å": 2.8, "work_function_eV": 3.11, "dipole_e_Å": 1.47}, "binding": {"value": {"quantity": "adsorption energy of the whole precursor, which is negative where it binds", "eV": {"r²SCAN+rVV10": -0.75, "optB88-vdW": -0.82, "rev-vdW-DF2": -0.62}, "agreement": "The slab's 3 methods with dispersion agree on the sign, and span 0.20 eV, or 27% of r²SCAN+rVV10's value."}, "held_by": "no bond or hydrogen bond, going by distances", "shortest_distances_Å": {"its O to an inhibitor's H": 2.37}, "height_of_its_Mo_above_the_undisturbed_layer's_highest_heavy_atom_Å": 3.9, "bader_charge_of_the_bound_molecule_e": -0.07, "notes": ["optB88-vdW's values are less sure, since the program warned of the bound precursor (density in vacuum).", "rev-vdW-DF2's values are less sure, since the program warned of the bound precursor (density in vacuum)."]}, "reactions": [{"sort": "scission of its Mo–CO bond", "equation": "Mo(cht)(CO)₃ → Mo(cht)(CO)₂* + CO*"}], "not_searched": ["No attack on the inhibitor was searched, since none of the usual sorts suits it and this precursor."], "rates": {"celsius": [150, 250, 350], "gas_pressure_Pa": 10, "log10_collisions_with_a_site_per_second": [4.2, 4.1, 4.1], "the_whole_molecule": {"vibrations": "estimated", "entropy_of_adsorption_J_per_mol_K_at_250_C_and_1_bar": -192, "desorption": {"log10_prefactor_per_second_at_250_C": 17.9, "arrhenius_activation_energy_eV_at_250_C": {"r²SCAN+rVV10": 0.63, "optB88-vdW": 0.71}, "log10_rate_constant_per_second": {"r²SCAN+rVV10": [10.4, 11.8, 12.8], "rev-vdW-DF2": [11.9, "at once", "at once"], "optB88-vdW": [9.5, 11.1, 12.2], "spread": [2.4, null, null]}}, "log10_share_of_sites_taken_if_it_did_not_react": {"r²SCAN+rVV10": [-6.2, -7.7, -8.7], "rev-vdW-DF2": [-7.7, -8.9, -9.7], "optB88-vdW": [-5.3, -7.0, -8.1], "spread": [2.4, 1.9, 1.6]}}, "reactions": [{"equation": "Mo(cht)(CO)₃ → Mo(cht)(CO)₂* + CO*"}]}}, "on_the_layer_with_one_molecule_missing": {"the_layer_alone": {"room_above_the_roomiest_site_Å": 3.7, "work_function_eV": 3.27, "dipole_e_Å": 1.34}, "binding": {"doubts": ["Some of these results are doubtful; see the notes after them."], "value": {"quantity": "adsorption energy of the whole precursor, which is negative where it binds", "eV": {"r²SCAN+rVV10": -5.34, "optB88-vdW": -4.54, "rev-vdW-DF2": -4.71}, "agreement": "The slab's 3 methods with dispersion agree on the sign, and span 0.80 eV, or 15% of r²SCAN+rVV10's value."}, "held_by": "bonding of its C to the face's Mo, bonding of its O to the face's Mo, bonding of its Mo to the face's Mo and hydrogen bonding of its O to an inhibitor's H", "shortest_distances_Å": {"its O to the face's Mo": 2.06, "its C to the face's Mo": 2.13}, "height_of_its_Mo_above_the_undisturbed_layer's_highest_heavy_atom_Å": 0.2, "bader_charge_of_the_bound_molecule_e": -3.16, "notes_on_the_results": {"doubts": ["It counts as whole here, but has taken so much charge from the surface that it has all but reacted."]}}, "reactions": [{"sort": "scission of its Mo–CO bond", "equation": "Mo(cht)(CO)₃ → Mo(cht)(CO)₂* + CO*"}], "not_searched": ["No further reaction was searched, since in the learned potential the precursor reacts freely with the face itself."], "note_on_the_rates": "The bound precursor hardly leaves at these temperatures, so its metal is taken up however slowly it then reacts.", "rates": {"celsius": [150, 250, 350], "gas_pressure_Pa": 10, "log10_collisions_with_a_site_per_second": [4.2, 4.1, 4.1], "the_whole_molecule": {"vibrations": "estimated", "entropy_of_adsorption_J_per_mol_K_at_250_C_and_1_bar": -251, "desorption": {"log10_prefactor_per_second_at_250_C": 21.0, "arrhenius_activation_energy_eV_at_250_C": {"r²SCAN+rVV10": 5.32, "rev-vdW-DF2": 4.69, "optB88-vdW": 4.53}, "log10_rate_constant_per_second": {"r²SCAN+rVV10": [-42.3, -30.2, -22.0], "rev-vdW-DF2": [-34.8, -24.1, -16.9], "optB88-vdW": [-32.9, -22.6, -15.6], "spread": [9.4, 7.6, 6.4]}}, "log10_share_of_sites_taken_if_it_did_not_react": {"r²SCAN+rVV10": [0.0, 0.0, 0.0], "rev-vdW-DF2": [0.0, 0.0, 0.0], "optB88-vdW": [0.0, 0.0, 0.0], "spread": [0.0, 0.0, 0.0]}}, "reactions": [{"equation": "Mo(cht)(CO)₃ → Mo(cht)(CO)₂* + CO*"}]}}, "run_times": ["annealing of the layer with the learned potential PET-MAD and D3(BJ), 2 runs (127 to 140 atoms): 355 to 423 s each on 16 vCPUs (AMD EPYC).", "search for the precursor's poses on the layer with the learned potential PET-MAD and D3(BJ), 2 runs (149 to 162 atoms): 701 to 710 s each on 16 vCPUs (AMD EPYC).", "search for the precursor's reaction in the layer with the learned potential PET-MAD and D3(BJ), 3 runs (149 to 162 atoms): 2,294 to 3,559 s each on 16 vCPUs (AMD EPYC, Intel Xeon).", "r²SCAN+rVV10 relaxation of a molecule in the DFT code, with the learned potential PET-MAD choosing the steps (22 atoms): 38 s on 16 vCPUs (AMD EPYC).", "r²SCAN+rVV10 single point of a molecule in the DFT code, with a search for lower electronic states (22 atoms): 77 s on 16 vCPUs (AMD EPYC).", "r²SCAN+rVV10 relaxation, with the learned potential PET-MAD choosing the steps, 12 runs (127 to 162 atoms): 128 to 1,175 s each on 16 vCPUs (AMD EPYC, Intel Xeon).", "anneals by molecular dynamics, and relaxations with a learned potential, and not DFT, 5 runs (149 to 162 atoms): 60 to 184 s each on one shared H100.", "r²SCAN+rVV10 single point, with a search for lower electronic states, 9 runs (127 to 162 atoms): 803 to 3,789 s each on 16 vCPUs (AMD EPYC, Intel Xeon).", "r²SCAN+rVV10 search for a saddle in the DFT code, with the learned potential PET-MAD choosing the steps, 4 runs (149 to 162 atoms): 1,133 to 7,999 s each on 16 vCPUs (Intel Xeon).", "r²SCAN+rVV10 held relaxation, with the learned potential PET-MAD choosing the steps, 2 runs (162 atoms): 936 to 1,211 s each on 16 vCPUs (Intel Xeon).", "rev-vdW-DF2 single point, with a search for lower electronic states, 9 runs (127 to 162 atoms): 604 to 2,946 s each on 16 vCPUs (AMD EPYC, Intel Xeon).", "optB88-vdW single point, with a search for lower electronic states, 9 runs (127 to 162 atoms): 411 to 2,840 s each on 16 vCPUs (AMD EPYC, Intel Xeon).", "rev-vdW-DF2 single point of a molecule in the DFT code, with a search for lower electronic states (22 atoms): 23 s on 16 vCPUs (AMD EPYC).", "optB88-vdW single point of a molecule in the DFT code, with a search for lower electronic states (22 atoms): 21 s on 16 vCPUs (AMD EPYC)."]}